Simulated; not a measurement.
{"formula": "C18H10N4", "space_group": "C2/c", "property": "relaxed structure and formation energy", "method": {"name": "r²SCAN+rVV10", "program": "dft", "known_error": "On molecular and organic crystals with hydrogen in our tests, none with a Hubbard U, it put 14 formation energies 0.1 eV per atom below their measured enthalpies, and made volumes 5% too small, on average. Its competing phases and elements may have used any of our builds. Put on one zero, their energies agreed within 0.13 meV per atom in nine of ten, but about one magnetic run in fifty ended in another state."}, "notes": ["The hull is built from a list of measured and predicted phases of these elements, in the same method. Most of those were relaxed by a learned potential and then loosely by DFT, which in a few left the potential's cell as it was.", "The formation energy leaves out zero-point energy, which matters with so much hydrogen.", "The cohesive energy is relative to free atoms, and not to free molecules.", "An organic compound can lie far above the hull and still keep, since its bonds change only over high barriers.", "The groups are judged by their atoms' distances, and leave out bonds to metals.", "A label such as C1 counts that element's sites, in the structure's order.", "The formation energy is relative to graphite, H₂ molecules and N₂ molecules.", "Our list of phases has no other structure of this formula, so none was compared.", "In a crystal of molecules, the gap in r²SCAN+rVV10 was typically 35 to 45% narrower than by G₀W₀ in our tests."], "values": {"formation_energy_eV_per_atom": 0.167, "energy_above_hull_meV_per_atom": 322, "cohesive_energy_eV_per_atom": 5.5, "band_gap_eV": 3.25, "gap_is_direct": false, "least_direct_gap_eV": 3.37, "density_g_per_cm3": 1.4, "volume_Å3_per_atom": 10.44, "magnetic_order": "none", "covalent_groups_of_non_metals_per_formula_unit": {"C18H10N4": 1}, "dimensions_of_bonding": 0, "is_polar": false, "nearest_neighbours_Å": {"C–H": 1.08, "C–N": 1.15, "C–C": 1.39}, "neighbours": {"C1, C3, C4 and C6": "1 H at 1.08 to 1.09 Å and 2 C at 1.39 to 1.40 Å (C–C–C 120 to 121°)", "C2 and C5": "3 C at 1.39 to 1.53 Å", "C7 and C9": "1 N at 1.15 Å and 1 C at 1.46 Å (N–C–C 178 to 179°)", "C8": "1 H at 1.10 Å and 3 C (2 at 1.46 and 1 at 1.53 Å)", "H1, H2, H3, H4 and H5": "1 C at 1.08 to 1.10 Å", "N1 and N2": "1 C at 1.15 Å"}, "lowest_mixture_of_other_formulas": [{"formula": "C", "share_of_atoms": 0.547}, {"formula": "NH3", "space_group": "P2_13", "share_of_atoms": 0.375, "formation_energy_eV_per_atom": -0.365, "structure_is_from": "the Materials Project"}, {"formula": "C3H6N6", "space_group": "P2_1/c", "share_of_atoms": 0.078, "formation_energy_eV_per_atom": -0.23}], "energy_above_that_mixture_meV_per_atom": 322}, "structure": {"cell": {"a": 25.661, "b": 6.617, "c": 7.979, "beta": 99.32}, "sites": [["C", "8f", 0.0217, 0.2365, 0.486], ["C", "8f", 0.0241, 0.272, 0.3144], ["C", "8f", 0.0672, 0.2218, 0.6057], ["C", "8f", 0.0742, 0.2968, 0.2685], ["C", "8f", 0.1165, 0.2429, 0.5566], ["C", "8f", 0.1198, 0.2815, 0.3873], ["C", "8f", 0.1595, 0.2183, 0.8598], ["C", "8f", 0.167, 0.206, 0.6827], ["C", "8f", 0.2106, 0.3383, 0.6567], ["H", "8f", 0.0161, 0.2136, 0.9733], ["H", "8f", 0.0642, 0.1905, 0.7371], ["H", "8f", 0.0783, 0.3278, 0.1383], ["H", "8f", 0.1579, 0.2975, 0.3463], ["H", "8f", 0.1803, 0.0503, 0.6637], ["N", "8f", 0.1528, 0.2265, 0.9989], ["N", "8f", 0.2452, 0.4395, 0.633]], "relaxed_in": "r²SCAN+rVV10", "before_relaxation": {"source": "a measured one from the Crystallography Open Database", "space_group": "C2/c", "cell": {"a": 25.255, "b": 7.084, "c": 8.26, "beta": 98.64}, "sites": [["C", "8f", 0.0201, 0.2351, 0.4769], ["C", "8f", 0.024, 0.2748, 0.315], ["C", "8f", 0.0651, 0.2196, 0.5958], ["C", "8f", 0.0751, 0.3037, 0.276], ["C", "8f", 0.1153, 0.2442, 0.5537], ["C", "8f", 0.12, 0.2878, 0.3938], ["C", "8f", 0.156, 0.2102, 0.8497], ["C", "8f", 0.1658, 0.208, 0.6784], ["C", "8f", 0.2094, 0.3395, 0.6605], ["H", "8f", 0.0147, 0.2177, 0.992], ["H", "8f", 0.0611, 0.1917, 0.7071], ["H", "8f", 0.0792, 0.3352, 0.1655], ["H", "8f", 0.1548, 0.3074, 0.3637], ["H", "8f", 0.1792, 0.082, 0.657], ["N", "8f", 0.148, 0.2102, 0.982], ["N", "8f", 0.2433, 0.4378, 0.6442]]}}, "measured": ["Measured at an unlisted temperature: a = 25.255 Å, b = 7.084 Å, c = 8.260 Å and β = 98.64° (Nishimura et al., Journal of Materials Chemistry, 2002; COD 7204289). The relaxed volume is 8.5% smaller. In the measured cell, the relaxed fractional coordinates put every atom within 0.25 Å of its measured place. One C atom's nearest N in the measured crystal lies at 1.13 Å, and in the relaxed one those two lie 1.15 Å apart. Either the calculation or the measurement may be at fault, since published coordinates are often much less sure than the cell."], "notes_on_the_results": {"notes": ["DFT reaches this structure both by itself and after a learned potential has taken the relaxation's first steps. No distortion of lower symmetry was looked for, except any that an order of spins or orbitals brings, so the crystal may be unstable against one.", "Its volume ends 8% smaller and its cell's b ends 7% shorter than in the measured structure from which it began. The calculation leaves out thermal and zero-point expansion.", "The strongest bonds, judged by their lengths, form separate C₁₈H₁₀N₄ groups, and the shortest contact between those is H–N at 2.30 Å. Between atoms other than H it is C–N at 3.05 Å.", "No moments survive from a start with parallel spins.", "The band gap is indirect, from Γ to a point near k = (0, 0.47, 0). The least direct gap lies at a point near k = (0, 0.29, 0). Here k is in the reciprocal axes of the conventional cell."]}, "run_times": {"relaxation_and_ground_state": ["The learned potential PET-MAD, first guess at the structure, which DFT may not use (64 atoms): 61 s on 4 vCPUs (AMD EPYC).", "r²SCAN+rVV10 single point, 2 runs (64 atoms, 15 k-points, spin-polarised): 16 to 25 s each on 16 vCPUs (Intel Xeon).", "r²SCAN+rVV10 relaxation, 5 runs (64 atoms): from 6 s (15 k-points, 2 steps) to 48 s (15 k-points, 16 steps) on 16 vCPUs, summing to 2.0 min.", "r²SCAN+rVV10 single point with band energies, 3 runs (64 atoms, 15 k-points): from 13 s (bands at 38 k-points) to 20 s (bands at 19 k-points) on 16 vCPUs, summing to 47 s.", "Together these used 60 vCPU-minutes."]}}